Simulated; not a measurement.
{"formula": "C14H10ClN3Pd", "space_group": "C2/c", "property": "spin–orbit splittings at the band edges", "method": {"name": "r²SCAN with spin–orbit coupling", "program": "dft", "known_error": "In our tests on 11 semiconductors with no atom heavier than tellurium, r²SCAN's split-off energies were typically 5% under the measured ones (in Carrier and Wei, arXiv:cond-mat/0403409), while its gaps are usually too narrow, and its spin splittings have had only one test against measurement (Sakano et al., arXiv:1205.3005)."}, "notes": ["The bands, and so the gap, were made self-consistent with spin–orbit coupling, with no atom moved.", "The crystal has an inversion, which with time reversal keeps every level twofold, so no band's spins are split.", "Coordinates of k are in the reciprocal axes of the conventional cell.", "The remaining notes are on the crystal's structure and ground state.", "In a crystal of molecules, the gap in r²SCAN+rVV10 was typically 35 to 45% narrower than by G₀W₀ in our tests."], "values": {"r²SCAN_gap_without_the_coupling_eV": 2.09, "r²SCAN_gap_with_the_coupling_eV": 2.09, "valence_top_at": "zone-boundary point k = (0, 1, 0)", "conduction_bottom_at": "near k = (0.25, 0, −0.04)", "valence_spin_splitting_meV": 0, "valence_spin_splitting_coefficient_α_eV_Å": 0, "conduction_spin_splitting_meV": 0, "conduction_spin_splitting_coefficient_α_eV_Å": 0}, "structure": {"cell": {"a": 10.613, "b": 13.351, "c": 8.635, "beta": 100.84}, "sites": [["Pd", "4e", 0, 0.0791, 0.25], ["C", "8f", 0.0501, 0.2183, 0.707], ["C", "8f", 0.0799, 0.1172, 0.682], ["C", "8f", 0.1657, 0.0552, 0.6126], ["C", "8f", 0.1626, 0.4801, 0.5244], ["C", "8f", 0.1833, 0.4179, 0.0078], ["C", "8f", 0.2196, 0.1117, 0.0697], ["C", "8f", 0.2379, 0.4113, 0.4638], ["N", "4e", 0, 0.9384, 0.25], ["N", "8f", 0.1463, 0.0462, 0.1287], ["H", "8f", 0.0954, 0.2834, 0.6675], ["H", "8f", 0.0883, 0.4547, 0.5856], ["H", "8f", 0.1268, 0.3622, 0.0556], ["H", "8f", 0.1979, 0.1898, 0.0865], ["H", "8f", 0.2224, 0.3316, 0.4724], ["Cl", "4e", 0, 0.2539, 0.25]], "relaxed_in": "r²SCAN+rVV10", "starting_structure": "a measured one from the Crystallography Open Database"}, "ground_state": {"method": "r²SCAN+rVV10", "program": "dft", "energy_above_hull_meV_per_atom": 236, "magnetic_order": "none"}, "notes_on_the_results": {"notes": ["Without the coupling, neither edge is a threefold level that lies clear of the other bands, so no split-off energy is given."]}, "run_times": {"this_property": ["r²SCAN single point, 2 runs (58 atoms): 10 s (24 k-points) and 26 s (75 k-points) on 16 vCPUs (Intel Xeon).", "r²SCAN single point with band energies, 3 runs (58 atoms, 24 k-points): from 22 s (bands at 58 k-points) to 37 s (bands at 53 k-points) on 16 vCPUs (Intel Xeon), summing to 88 s.", "r²SCAN+SOC single point with band energies (58 atoms, 24 k-points, with a search for the band edges over many further k-points): 25 s on 16 vCPUs (AMD EPYC).", "Together these used 40 vCPU-minutes."]}}